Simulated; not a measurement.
{"formula": "CaPbCoF6", "space_group": "P-31c", "property": "effective masses", "method": {"name": "r²SCAN+U without spin–orbit coupling or phonons, as the bare bands' conductivity masses, averaged over each edge's carriers at 300 K", "program": "The DFT code and BoltzTraP2 26.3.1"}, "notes": ["A carrier's mass is the harmonic mean over directions.", "The distance to the next band is the least at one k-point, among the states within 0.1 eV of the edge.", "Spin–orbit coupling on its heavy atoms can change the masses markedly.", "The moments are held in their order, which a real crystal may have lost at 300 K. Another order, even of nearly the same energy, can halve or double a heavy mass.", "Values are capped at 50 mₑ. A heavier mass is only rough, and the interpolation's noise can make it far too light.", "These masses can depend strongly on the U, and with the same U two codes differed by a quarter in one of our tests. Real carriers in such a crystal may hop as small polarons, which are left out.", "Coordinates of k are in the reciprocal axes of the conventional cell.", "The remaining notes are on the crystal's structure and ground state.", "In our tests on five chlorides and bromides, the gap in r²SCAN with a U was up to 1.5 eV too narrow. We have tested no fluoride, whose gap may be several eV too narrow.", "With spin–orbit coupling a gap in r²SCAN+U is usually too narrow, so it needn't be nearer the real one than the gap without.", "r²SCAN+U can choose the wrong magnetic order, or give one to a crystal that really has none."], "caution": "Some of these results are doubtful; see the notes after them.", "structure": {"cell": {"a": 5.694, "c": 10.129}, "sites": [["Ca", "2c", "1/3", "2/3", 0.25], ["Pb", "2b", 0, 0, 0], ["Co", "2d", "2/3", "1/3", 0.25], ["F", "12i", 0.0263, 0.3684, 0.6402]], "relaxed_in": "r²SCAN+U (U = 2.3 eV on Co)", "starting_structure": "a calculated one from the Alexandria database"}, "values": {"electron_mass_mₑ": "over 50", "electron_masses_by_direction_mₑ": {"in the ab plane": "over 50", "along c": "over 50"}, "electron_density_of_states_mass_mₑ": 35, "effective_density_of_conduction_states_at_300_K_per_cm3": 5.1e+21, "conduction_bottom_at": "M", "distance_to_the_next_conduction_band_of_its_spin_eV": 0.39, "hole_mass_mₑ": 16, "hole_masses_by_direction_mₑ": {"in the ab plane": 13, "along c": 30}, "hole_density_of_states_mass_mₑ": 11, "effective_density_of_valence_states_at_300_K_per_cm3": 9.4e+20, "valence_top_at": "near k = (0.33, 0.33, 0.21)", "distance_to_the_next_valence_band_of_its_spin_eV": 0.0}, "ground_state": {"method": "r²SCAN+U", "program": "dft", "energy_above_hull_meV_per_atom": 67, "magnetic_order": "antiferromagnetic", "kind_of_order_is_decided_in_this_method": false}, "notes_on_the_results": {"notes": ["The conduction band comes within 0.02 eV of its bottom at a point near k = (0.33, 0.33, 0.21) too.", "Electrons, whose edge lies at M: 490 mₑ in the ab plane and 1900 along c, with a harmonic mean of 650. Their band comes within 0.02 eV of that edge at a point near k = (0.33, 0.33, 0.21), where the gap counts as direct. Their density-of-states mass, with all bands and valleys, is 34.7 mₑ. At the edge's own wavevector, the next band of its spin lies 0.55 eV higher. Among the states within 0.1 eV of the edge, that vertical distance falls to about 0.39 eV.", "HSE06 puts the conduction bottom at Γ, so the electrons' masses may differ from these.", "The remaining notes are on the crystal's structure and ground state.", "The magnetic order is undecided, since the lowest states are too close to rank with confidence.", "The gap depends on the order: in r²SCAN+U and on the same k-points, another state, with a net moment of 3.0 μB per formula unit, has a gap that is 0.08 eV narrower."], "on_the_method": {"known_error": "We have no test on magnets or on bands as narrow as its electrons' and holes', whose masses depend strongly on the functional and the U, and whose real carriers often hop as small polarons."}}, "run_times": {"this_property": ["r²SCAN+U single point with band energies, 5 runs (18 atoms, 196 k-points, spin-polarised): from 18 s (bands at 1 k-point) to 2.3 min (bands at 320 k-points) on 16 vCPUs (Intel Xeon), summing to 6.5 min.", "BoltzTraP2, band interpolation and Boltzmann transport (18 atoms, 8 bands, 56 irreducible k-points): 5 s on 4 vCPUs (AMD EPYC).", "Together these used 1.7 vCPU-hours."]}}